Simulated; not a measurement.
{"formula": "CuIn5Se8", "space_group": "P-42m", "property": "piezoelectric response", "method": {"name": "r²SCAN+rVV10, from the Berry phases and stresses of strained cells, the Born charges and the vibrations at Γ, at 0 K, with the response to a field in r²SCAN", "program": "dft", "known_error": "In our tests of r²SCAN on three crystals like wurtzite, d₃₃ was 2 to 20% from the measured one, and a soft crystal's coefficients, or those whose electrons' and atoms' parts largely cancel, can be much further off."}, "notes": ["The coefficients are the independent ones of one domain, in Voigt's notation, with x along a and y in the plane of a and b. e is for a held strain, and d for a free crystal. Both change sign in the inverted crystal.", "The remaining notes are on the crystal's structure and ground state.", "r²SCAN+rVV10 puts Cu's and Ag's filled d levels too high, so such a compound's gap is typically 0.6 to 1.1 eV too narrow, and can close."], "values": {"largest_longitudinal_e_C_per_m2": 0.29, "largest_longitudinal_d_pC_per_N": 5.5, "largest_shear_d_pC_per_N": 10.8, "size_of_hydrostatic_d_pC_per_N": 0.0, "largest_longitudinal_g_mV_m_per_N": 50.8, "largest_thickness_coupling_k2_percent": 1.1, "largest_shear_thickness_coupling_k2_percent": 2.7, "largest_clamped_film_e31f_C_per_m2": 0.27, "largest_harvesting_figure_GPa": 0.69, "e_C_per_m2": {"e14": -0.27, "e36": -0.2}, "d_pC_per_N": {"d14": -10.8, "d36": -6.8}, "elastic_constants_GPa": {"C11": 50.6, "C12": 32.2, "C13": 28.7, "C33": 51.0, "C44": 25.1, "C66": 30.1}}, "structure": {"cell": {"a": 5.78, "c": 11.51}, "sites": [["Cu", "1a", 0, 0, 0], ["In", "1b", 0.5, 0.5, 0.5], ["In", "4m", 0, 0.5, 0.2378], ["Se", "4n", 0.2263, 0.2263, 0.3842], ["Se", "4n", 0.2583, 0.2583, 0.8963]], "relaxed_in": "r²SCAN+rVV10", "starting_structure": "a calculated one from the Materials Project"}, "ground_state": {"method": "r²SCAN+rVV10", "program": "dft", "energy_above_hull_meV_per_atom": 1, "magnetic_order": "none"}, "notes_on_the_results": {"notes": ["The longitudinal e is largest in size along (x, y, z) = (0.58, 0.58, 0.58), at −0.29 C/m². Of that, +0.60 comes from the electrons with the atoms held, and −0.89 from the atoms' shifts.", "A plate's most nearly longitudinal thickness vibration has a coupling k² of up to 1.1%, with the plate's normal along (x, y, z) = (0.57, 0.57, 0.60). Along it, the static permittivity with the cell held is 11.9, and the stiffness against stretching is 72 GPa. A shear thickness vibration's k² is up to 2.7%, with the normal along the lattice's [110]. Its motion is along (x, y, z) = (0.00, 0.00, 1.00), with an e of 0.27 C/m² in size and a stiffness at zero field of 25.1 GPa. The static permittivity along that normal is 12.2.", "In a film that its substrate holds in the plane, the transverse coefficient e₃₁,f, which is the charge on its faces for a stretch in the plane, is up to 0.27 C/m² in size, with the film's normal along a. With that normal, e₃₁,f is −0.27 C/m² for a stretch along (x, y, z) = (0.00, 0.71, 0.71), against +0.27 for one across that. Of the −0.27, +0.55 comes from the electrons with the atoms held, and −0.82 from the atoms' shifts. The harvesting figure e₃₁,f²/ε is up to 0.69 GPa, with the normal along a, where the film's relative permittivity is 12.2.", "In size, the largest longitudinal d is 5.5 pC/N, along (x, y, z) = (0.58, 0.58, 0.58). The largest voltage coefficient g of a plate with electrodes on its faces, which is d over the free crystal's permittivity, both along its normal, is 50.8 mV m/N, along (x, y, z) = (0.57, 0.57, 0.59). The largest shear coefficient of any cut is 10.8 pC/N in size, with the field along a, and the shear in the plane normal to the field. The crystal isn't polar, so an equal pressure on all sides gives no polarisation."]}, "run_times": {"this_property": ["r²SCAN+rVV10 finite-difference Γ-point phonons with their ground state (14 atoms, 100 k-points): 2.4 min on 16 vCPUs (AMD EPYC).", "r²SCAN DFPT permittivity and Born charges with their ground state (14 atoms, 100 k-points, further k-points of its own for the field's response): 69 s on 16 vCPUs (AMD EPYC).", "r²SCAN+rVV10 single point with Berry-phase polarisation, 5 runs (14 atoms, 256 k-points): 29 to 49 s each on 16 vCPUs (Intel Xeon), summing to 3.0 min.", "Together these used 1.7 vCPU-hours."]}}